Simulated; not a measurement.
{"formula": "PuZn3P3", "space_group": "Cmcm", "property": "Bader charges", "method": {"name": "r²SCAN, with Bader's analysis of the density", "program": "our DFT code", "known_error": "In our tests on over 100 crystals, our DFT code's and VASP's mean charges of an element differed by 0.01 e in the median, and by about 0.3 e at most, in perchlorates, where our DFT code's match a calculation with all the electrons."}, "notes": ["Sites are numbered by element in the order of the structure's list, and are given only where an element's atoms differ by 0.05 e or more.", "A Bader charge is not an oxidation state: in a salt it's usually smaller, and in an alloy it also counts how the atoms share the space.", "Our own script averages the atoms' charges, and gives any maximum of the density on a bond between two like atoms of a non-metal or metalloid to those atoms.", "The values leave out spin–orbit coupling.", "The remaining notes are on the crystal's structure and ground state.", "A partly filled 5f shell has several states in r²SCAN, and a calculation can end in one that is up to 0.1 eV per atom above the lowest, with another gap and another ranking of the magnetic orders. An order of the 5f electrons can distort a crystal far more here than it really does: in our tests it strained a cubic one by 3.5%.", "r²SCAN can choose the wrong magnetic order, or give one to a crystal that really has none."], "caution": "The crystal's structure or ground state is in some doubt; see the notes after the results.", "structure": {"cell": {"a": 4.002, "b": 6.933, "c": 19.69}, "sites": [["Pu", "4a", 0, 0, 0], ["Zn", "4c", 0, 0.3715, 0.25], ["Zn", "8f", 0, 0.3368, 0.6292], ["P", "4c", 0, 0.7068, 0.25], ["P", "8f", 0, 0.3321, 0.0861]], "relaxed_in": "r²SCAN", "starting_structure": "a guess, made by putting other elements into another crystal's structure, and relaxing or resizing it with learned potentials"}, "values": {"mean_charges_e": {"Pu": 1.55, "Zn": 0.65, "P": -1.17}, "charges_of_unlike_sites_e": {"P1": -0.97, "P2": -1.27}, "mean_basin_volumes_Å3": {"Pu": 20.2, "Zn": 14.4, "P": 24.4}}, "ground_state": {"method": "r²SCAN", "program": "our DFT code", "energy_above_hull_meV_per_atom": 0, "magnetic_order": "antiferromagnetic"}, "notes_on_the_results": {"notes": ["The remaining notes are on the crystal's structure and ground state.", "The crystal's relaxation began in space group P6_3/mmc with 14 atoms in the primitive cell, and didn't keep that symmetry.", "The ground state's moments on plutonium are the spins alone, without the orbital moments that spin–orbit coupling brings. The real moments on plutonium, and their order, may be quite different, or they may vanish.", "The ground state's band edges weren't searched for again with spin–orbit coupling, so its gap with that may be too wide.", "In r²SCAN, a gap as narrow as this crystal's is often half the real one, or less."]}, "run_times": {"this_property": ["Our DFT code, r²SCAN single point with Bader charges (28 atoms, 100 k-points, spin-polarised): 2.3 min on 16 vCPUs (Intel Xeon)."]}}